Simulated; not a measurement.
{"formula": "NaSnVO5", "space_group": "C2/c", "property": "orbital make-up of the electronic states", "method": {"name": "r²SCAN, with Löwdin's projections of the states", "program": "our DFT code", "known_error": "In our tests on 61 crystals, our DFT code and VASP agreed within 0.05 eV on a centre and 1 point on a share nine times in ten, but another choice of orbitals often changes a share by 10 to 60% of itself, and typically moves a centre by 0.1 eV, or by 0.3 for an early metal's d and 0.7 for a metal's p."}, "notes": ["Our DFT code projects the states on free atoms' orbitals, made orthogonal by Löwdin's method, and our own script averages over energy, so counts and shares are approximate.", "A shell's centre is the mean energy of the middle 80% of its filled states, over all its element's atoms, and its marks are the means around their 10% and 90% points. Its count includes its share of the bonds, so a formally empty shell has one too.", "What a shell has below the lowest energy that is counted, as in the 2s bands of N, O and F, is left out, so its count can be short.", "Energies are from the valence-band top, and states are counted down to −12 eV, or −17 for Sn 5s. A shell may have gaps between its marks, so its centre is a mean and needn't be a level. Weight in a distant band can pull a mark far out, and the centre too.", "The shares of the highest filled and the lowest empty state are means over any states that are degenerate with them. Those within 0.3 eV can differ, since a flatter band nearby can outweigh that state.", "The rest of the states lies in shells that aren't named, such as most elements' outer s, or in no orbital, as between the atoms. Most metals' empty p shells aren't projected on, so their neighbours' counts and shares take in part of that weight.", "These states are calculated without spin–orbit coupling, which would split Sn 5p.", "The remaining notes are on the crystal's structure and ground state.", "In a chromate or an alkali metal's vanadate, the gap in r²SCAN can be too wide, as four were by 15 to 23% in our tests."], "structure": {"cell": {"a": 6.953, "b": 9.09, "c": 7.266, "beta": 113.26}, "sites": [["Na", "4e", 0, 0.3285, 0.25], ["Sn", "4a", 0, 0, 0], ["V", "4e", 0, 0.677, 0.25], ["O", "4e", 0, 0.0811, 0.25], ["O", "8f", 0.103, 0.2108, 0.6227], ["O", "8f", 0.1857, 0.4361, 0.9133]], "relaxed_in": "r²SCAN", "starting_structure": "a calculated one from the Alexandria database"}, "values": {"filled_shells": {"Sn 5s": {"electrons_per_atom": 0.6, "centre_eV": -6.42, "lower_mark_eV": -7.9, "upper_mark_eV": -4.1}, "Sn 5p": {"electrons_per_atom": 0.8, "centre_eV": -3.93, "lower_mark_eV": -4.8, "upper_mark_eV": -1.7}, "V 3d": {"electrons_per_atom": 2.9, "centre_eV": -3.45, "lower_mark_eV": -4.8, "upper_mark_eV": -2.1}, "O 2p": {"electrons_per_atom": 4.9, "centre_eV": -2.23, "lower_mark_eV": -4.6, "upper_mark_eV": -0.6}}, "shares_within_0.3_eV_of_the_valence_band_top_percent": {"O 2p": 96, "V 3d": 2, "Sn 5p": 1, "the rest": 2}, "shares_within_0.3_eV_of_the_conduction_band_bottom_percent": {"V 3d": 62, "O 2p": 15, "Sn 5s": 14, "Sn 5p": 1, "the rest": 8}, "shares_of_the_highest_filled_state_percent": {"O 2p": 98, "the rest": 2}, "shares_of_the_lowest_empty_state_percent": {"V 3d": 62, "Sn 5s": 17, "O 2p": 13, "the rest": 8}}, "ground_state": {"method": "r²SCAN", "program": "our DFT code", "energy_above_hull_meV_per_atom": 21, "magnetic_order": "none"}, "run_times": {"this_property": ["Our DFT code, r²SCAN single point with density of states (16 atoms, 100 k-points, 1,089-point k-mesh for the density of states): 37 s on 16 vCPUs (Intel Xeon)."]}}